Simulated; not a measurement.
{"formula": "FrYbMnSe3", "space_group": "Cmcm", "property": "electric field gradients and quadrupole couplings", "method": {"name": "r²SCAN+rVV10", "program": "dft", "known_error": "In our tests on 74 crystals, none a known magnet or with a U, 83 quadrupole couplings lay typically 10% from the measured ones, but small ones can be far off, and in four salts with nearly degenerate d orbitals Fe's Mössbauer splittings were mostly 1.6 to 3 times too large."}, "notes": ["The gradients are for atoms at rest. Vzz is the tensor's principal value of largest size. A coupling is the size of eQVzz/h, for the isotope's tabulated quadrupole moment Q (Stone, IAEA, INDC(NDS)-0833, 2021). A site's number counts its element's sites in the structure's order.", "Spin–orbit coupling is left out, which can move the gradients at and beside Yb. In our tests it moved some heavy elements' by next to nothing, and Bi's in Bi₂Se₃ by over half.", "We haven't compared a gradient at Fr with measurement, so the known error doesn't cover it.", "The gradients are those of the magnetic state, whose order, uneven filling of the orbitals or slight distortion can give a site a gradient or an asymmetry that the structure's symmetry forbids. Where it makes a site's atoms differ, the largest is given. An NQR line leaves out the hyperfine field of that order, which would split it.", "The remaining notes are on the crystal's structure and ground state.", "One compound that might be among its lowest competing phases, FrYb₃Se₅ (structure by analogy, space group Pnma, with 36 atoms in its primitive cell), went uncalculated, so the energy above the hull may be too low.", "Nearly all the compounds of Fr from which the hull is built are copies of like elements' compounds, so a missing competing phase is likelier than usual.", "r²SCAN binds trivalent Yb too weakly, by about 0.6 eV for each Yb atom beyond its usual error, and divalent YbCl₂ by 0.4, in our tests against measurement. It also puts Yb's filled 4f levels too high, which narrows the gap of a compound of divalent Yb or closes it.", "r²SCAN+rVV10 can give a metal moments that are too large, or that the real one lacks, and can choose the wrong order."], "caution": "Some of these results are doubtful; see the notes after them.", "structure": {"cell": {"a": 4.176, "b": 16.001, "c": 11.019}, "sites": [["Fr", "4c", 0, 0.262, 0.25], ["Yb", "4a", 0, 0, 0], ["Mn", "4c", 0, 0.5435, 0.25], ["Se", "4c", 0, 0.9522, 0.25], ["Se", "8f", 0, 0.3835, 0.5539]], "relaxed_in": "r²SCAN+rVV10", "starting_structure": "a guess, made by putting other elements into another crystal's structure, with its cell estimated from like compounds, by learned potentials and a fit to DFT's volumes"}, "values": {"sites": {"Fr": {"Vzz_1e21_V_per_m2": 16.2, "asymmetry": 0.27}, "Yb": {"Vzz_1e21_V_per_m2": null}, "Mn": {"Vzz_1e21_V_per_m2": -4.21, "asymmetry": 0.13, "Vzz_axis": "along c", "isotope": "55Mn", "quadrupole_coupling_size_MHz": 33.6, "highest_NQR_line_MHz": 10.0}, "Se1": {"Vzz_1e21_V_per_m2": -6.35, "asymmetry": 0.9}, "Se2": {"Vzz_1e21_V_per_m2": 4.73, "asymmetry": 0.02}}}, "ground_state": {"method": "r²SCAN+rVV10", "program": "dft", "energy_above_hull_meV_per_atom": 0, "magnetic_order": "ferrimagnetic", "kind_of_order_is_decided_in_this_method": false}, "notes_on_the_results": {"notes": ["In 10²¹ V/m², Vzz comes out as +2.97 (asymmetry 0.36) at Yb. That isn't given as a value, since the f shell may be partly filled, and this calculation can't be relied on for which of its orbitals are filled.", "By Löwdin's projections, Mn's d orbitals hold 5.37 electrons, and dxy + dx²−y² − (dxz + dyz)/2 − dz² is −0.06, with z along the axis of Vzz. These counts move charge from anions to cations, so they compare only between sites with like neighbours, and to about 0.03 electron. A positive imbalance makes Vzz more positive, but uneven p orbitals, which aren't counted, often outweigh it.", "At Fr, Se1 and Se2, a coarser mesh of k-points may change the gradient by up to a quarter, or by 0.04 × 10²¹ V/m² where it is small.", "Where the asymmetry is near 1, Vzz's sign and axis say little.", "The remaining notes are on the crystal's structure and ground state.", "The magnetic order is undecided, since the lowest states are too close to rank with confidence.", "With an open 4f shell on Yb, the crystal may really have a gap: in our tests r²SCAN left none in NaYbS₂, to which HSE06 gave 2.2 eV.", "Spin–orbit coupling takes the ground state's density of states at the Fermi level from 0.56 to 0.91 per eV per atom. So large a change may come from a sharp peak, and is then unreliable."]}, "run_times": {"this_property": ["r²SCAN+rVV10 single point with electric field gradients, 2 runs (12 atoms, spin-polarised): 3.2 min (270 k-points) and 6.9 min (480 k-points) on 16 vCPUs.", "r²SCAN+rVV10 single point (12 atoms, 288 k-points, spin-polarised): 5.4 min on 16 vCPUs (Intel Xeon).", "Together these used 4.2 vCPU-hours."]}}